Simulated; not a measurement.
{"material": "HfOs2", "space_group": "P6_3/mmc (194)", "method": "Plane-wave PAW DFT in our DFT code, on a perfect, fully ordered crystal, which may really be disordered, or stable only at another pressure or temperature. The main method, r²SCAN, relaxed it at 0 K within its space group, and searched its primitive cell for a lower electronic or magnetic state. Its Fermi surface is in r²SCAN, PBEsol, LAK (the meta-GGA of Lebeda, Aschebrock and Kümmel), HSE06 and r²SCAN with spin–orbit coupling, all from that structure and any moments, with no further search. Spin–orbit coupling is left out unless it's named. The interpolated bands were cut into sheets at a row of energies, for a thermal mean at 295 K, and Chambers's formula was summed over the electrons' semiclassical orbits on them, without magnetic breakdown. Except in any section on phonons, the scattering isn't calculated. Every state is assumed to have either the same mean free path λ or the same relaxation time, whose size then cancels from the weak-field Hall coefficient. In r²SCAN, PBEsol, LAK, HSE06 and r²SCAN with spin–orbit coupling the sheets are the program's coarser ones, since the run with the usual ones failed. The Hall tensors for assumed scattering in r²SCAN, PBEsol, LAK, HSE06 and r²SCAN with spin–orbit coupling, at 295 K, and any bands' parts of them, come instead from further runs, in which our own code summed the weak-field limit of Chambers's formula over the sheets' triangles, with no orbits. Those sheets were cut at the usual accuracy.", "definitions": "The Hall tensor R is that of E = (R B) × J, and is negative for electrons. Its mean is a third of its trace. The Hall density is 1/|eR|, from that mean, and counts the carriers only for a single round pocket. ρλ is the resistivity times an equal path, and its mean is that of the mean conductivity. The Hall mobility is the size of the mean R over the mean resistivity, so in an anisotropic metal it mixes directions. It's left out where the anisotropy is extreme, or puts it above the mobility for every choice of axes. The ballistic conductance is per area of the named plane. x lies along a, y in the plane of a and b, and z at right angles to both.", "tests": "Our tests, as shares of a Hall tensor's largest component (or of 0.5e-10 m³/C, if that is more), for assumed scattering: in the main method, finer meshes and sheets moved about 4,000 metals' tensors at 0 K by a median 0.3%, about one in 100 by over 10%, and the worst by 56%. Our own sum over the triangles stands in for the orbits where the usual sheets failed, where ρλ differs over tenfold between directions, or where the tensors at 0 and 295 K lie very far apart. In PBEsol, VASP with BoltzTraP2 repeated 131 cells of up to 8 atoms within a median 2.5% for equal paths and 5% for equal times, though a tenth were over about 20% off, and the worst 73%. The finer settings moved the mean transverse magnetoresistance at 100 T nm by a median 0.3% of itself and up to 20%, where it's over 0.001%. HSE06's k-mesh is twice as coarse as the others', and neither it nor the phonons' meshes were tested.", "lab_check": "Our Hall coefficients missed their lab check, which was fixed beforehand for equal paths. In 15 nonmagnetic compounds at room temperature, two of them silicides and none an aluminide, the main method's differed from the measured ones by a median 59%, with one sign wrong, and 5 of 14 elements' signs were wrong too. For equal times the compounds' differed by 57%, with no sign wrong. With the phonons' own scattering they differed by 39%, with no sign wrong, in the 14 that gave a value. Most of the measurements are of films or were read off figures, and three doubtful ones were left out. Other studies of three of our worst misses, which we looked for only afterwards, differ from those used by up to tenfold and lie nearer to ours, so these figures may overstate our errors up to twofold.", "series": ["Crystals in P6_3/mmc with 2+6 Os and 4 X in the primitive cell: Hall coefficients", "Crystals in P6_3/mmc with 4 Hf and 2+6 X in the primitive cell: Hall coefficients"], "doubts": ["Some of these results are doubtful; see the notes after them."], "with_the_phonons'_scattering": "Its phonons weren't calculated, so its stability is unchecked too.", "Hall_coefficient_at_295_K_for_assumed_scattering_1e-10_m3_C": {"r²SCAN": {"equal_mean_free_paths": {"field along a": 0.239, "field along c": -3.54, "mean": -1.02}, "equal_relaxation_times": {"field along a": 2.08, "field along c": -8.65, "mean": -1.5}}, "PBEsol": {"equal_mean_free_paths": {"field along a": 0.325, "field along c": -2.27, "mean": -0.54}, "equal_relaxation_times": {"field along a": 2.22, "field along c": -8.19, "mean": -1.25}}, "LAK": {"equal_mean_free_paths": {"field along a": -0.123, "field along c": -3.35, "mean": -1.2}, "equal_relaxation_times": {"field along a": 2.82, "field along c": -7.81, "mean": -0.723}}, "HSE06": {"equal_mean_free_paths": {"field along a": 0.2, "field along c": -3.98, "mean": -1.19}, "equal_relaxation_times": {"field along a": 3.4, "field along c": -7.51, "mean": -0.236}}, "r²SCAN with spin–orbit coupling": {"equal_mean_free_paths": {"field along a": -2.96, "field along c": -3.85, "mean": -3.26}, "equal_relaxation_times": {"field along a": 0.678, "field along c": -6.78, "mean": -1.81}}}, "its_mean_for_equal_paths": {"sign": "All 5 methods with a value have it negative, though they share that assumption.", "range_across_methods_1e-10_m3_C": 2.72, "as_percent_of_their_mean_size": 190.0}, "from_that_mean": {"r²SCAN": {"sign": "as of electrons", "Hall_density_1e22_per_cm3": 6.12, "Hall_density_per_atom": 1.01, "Hall_mobility_for_each_nm_of_path_cm2_V_s": 0.638}, "PBEsol": {"sign": "as of electrons", "Hall_density_1e22_per_cm3": 11.6, "Hall_density_per_atom": 1.91, "Hall_mobility_for_each_nm_of_path_cm2_V_s": 0.332}, "LAK": {"sign": "as of electrons", "Hall_density_1e22_per_cm3": 5.21, "Hall_density_per_atom": 0.86, "Hall_mobility_for_each_nm_of_path_cm2_V_s": 0.77}, "HSE06": {"sign": "as of electrons", "Hall_density_1e22_per_cm3": 5.24, "Hall_density_per_atom": 0.865, "Hall_mobility_for_each_nm_of_path_cm2_V_s": 0.724}, "r²SCAN with spin–orbit coupling": {"sign": "as of electrons", "Hall_density_1e22_per_cm3": 1.92, "Hall_density_per_atom": 0.316, "Hall_mobility_for_each_nm_of_path_cm2_V_s": 1.6}}, "by_band_in_r²SCAN_for_equal_paths": {"about": "The bands near the Fermi level, upwards in energy, but for those with next to no part. Two that a screw axis sticks together on a face of the zone count as one.", "bands": [{"percent_of_the_conductivity": 0.1, "part_of_the_mean_Hall_coefficient_1e-10_m3_C": 0.048}, {"percent_of_the_conductivity": 47.6, "part_of_the_mean_Hall_coefficient_1e-10_m3_C": 4.38}, {"percent_of_the_conductivity": 52.3, "part_of_the_mean_Hall_coefficient_1e-10_m3_C": -5.44}]}, "magnetoresistance": {"about": "The rise of the resistivity in a field, in % and to no finer than 0.001, for equal paths. It depends only on the field times the path. A mean is over fields and currents along x, y and z. These values have no lab check.", "transverse_mean": {"r²SCAN": {"100 T nm": 2.6, "1000 T nm": 72.0}, "PBEsol": {"100 T nm": 2.6, "1000 T nm": 74.0}, "LAK": {"100 T nm": 2.3, "1000 T nm": 67.0}, "HSE06": {"100 T nm": 2.5, "1000 T nm": 68.0}, "r²SCAN with spin–orbit coupling": {"100 T nm": 1.7, "1000 T nm": 48.0}}, "longitudinal_mean": {"r²SCAN": {"100 T nm": 1.2, "1000 T nm": 25.0}, "PBEsol": {"100 T nm": 1.2, "1000 T nm": 25.0}, "LAK": {"100 T nm": 1.1, "1000 T nm": 25.0}, "HSE06": {"100 T nm": 1.2, "1000 T nm": 24.0}, "r²SCAN with spin–orbit coupling": {"100 T nm": 0.64, "1000 T nm": 16.0}}, "in_r²SCAN_at_100_T_nm": {"field along x": {"current along x": 1.6, "current along y": 3.6, "current along z": 2.2}, "field along y": {"current along x": 3.6, "current along y": 1.6, "current along z": 2.2}, "field along z": {"current along x": 2.0, "current along y": 2.0, "current along z": 0.52}}}, "Fermi_surface": {"r²SCAN": {"rho_lambda_1e-16_ohm_m2": {"along a": 20.5, "along c": 11.1, "mean": 16.0}, "mean_speed_1e5_m_s": 2.85, "ballistic_conductance_1e15_S_m2": {"(0001)": 0.58, "(10-10)": 0.389, "(11-20)": 0.393, "(10-11)": 0.453}}, "PBEsol": {"rho_lambda_1e-16_ohm_m2": {"along a": 20.8, "along c": 11.3, "mean": 16.3}, "mean_speed_1e5_m_s": 2.74, "ballistic_conductance_1e15_S_m2": {"(0001)": 0.568, "(10-10)": 0.385, "(11-20)": 0.39, "(10-11)": 0.445}}, "LAK": {"rho_lambda_1e-16_ohm_m2": {"along a": 20.5, "along c": 10.5, "mean": 15.6}, "mean_speed_1e5_m_s": 2.89, "ballistic_conductance_1e15_S_m2": {"(0001)": 0.607, "(10-10)": 0.392, "(11-20)": 0.396, "(10-11)": 0.463}}, "HSE06": {"rho_lambda_1e-16_ohm_m2": {"along a": 21.0, "along c": 11.5, "mean": 16.5}, "mean_speed_1e5_m_s": 3.25, "ballistic_conductance_1e15_S_m2": {"(0001)": 0.554, "(10-10)": 0.377, "(11-20)": 0.381, "(10-11)": 0.441}}, "r²SCAN with spin–orbit coupling": {"rho_lambda_1e-16_ohm_m2": {"along a": 27.6, "along c": 13.4, "mean": 20.4}, "mean_speed_1e5_m_s": 2.53, "ballistic_conductance_1e15_S_m2": {"(0001)": 0.455, "(10-10)": 0.289, "(11-20)": 0.291, "(10-11)": 0.358}}}, "at_0_K": {"Hall_coefficient_1e-10_m3_C": {"r²SCAN": {"equal_mean_free_paths": {"field along a": 1.96, "field along c": 1.31, "mean": 1.75}, "equal_relaxation_times": {"field along a": 2.15, "field along c": -8.68, "mean": -1.46}}}, "largest_change_of_a_component_with_finer_meshes_and_sheets_in_r²SCAN": {"equal_mean_free_paths": {"1e-10_m3_C": 0.011, "percent_of_the_largest_component": 0.6}, "equal_relaxation_times": {"1e-10_m3_C": 0.02, "percent_of_the_largest_component": 0.2}}}, "copper_calculated_likewise": {"Hall_coefficient_at_295_K_1e-10_m3_C": {"with_the_phonons'_scattering": {"r²SCAN": -0.399, "PBEsol": -0.389, "RPBE": -0.477}, "equal_mean_free_paths": {"r²SCAN": -0.357, "PBEsol": -0.358, "LAK": -0.35, "HSE06": -0.375}, "equal_relaxation_times": {"r²SCAN": -0.452, "PBEsol": -0.453, "LAK": -0.444, "HSE06": -0.472}}, "transverse_magnetoresistance_at_100_T_nm_percent": {"r²SCAN": 0.027, "PBEsol": 0.027, "LAK": 0.027, "HSE06": 0.028}}, "structure_in_r²SCAN": {"conventional_cell": {"lengths_A": [5.1772, 5.1772, 8.5357], "angles_deg": [90.0, 90.0, 120.0]}, "primitive_vectors_A": [[5.1772, 0.0, 0.0], [-2.5886, 4.4836, 0.0], [0.0, 0.0, 8.5357]], "fractional_sites": [["Hf", 0.3333, 0.6667, 0.0673], ["Hf", 0.6667, 0.3333, 0.5673], ["Hf", 0.6667, 0.3333, 0.9327], ["Hf", 0.3333, 0.6667, 0.4327], ["Os", 0.0, 0.0, 0.0], ["Os", 0.0, 0.0, 0.5], ["Os", 0.8273, 0.6545, 0.25], ["Os", 0.3455, 0.1727, 0.25], ["Os", 0.8273, 0.1727, 0.25], ["Os", 0.1727, 0.3455, 0.75], ["Os", 0.6545, 0.8273, 0.75], ["Os", 0.1727, 0.8273, 0.75]]}, "notes_on_the_results": {"doubts": ["In HSE06 the program warned of a possible lower state, with a gap or unpaired spins, though true metals can get that warning too. None was searched for.", "In r²SCAN its bands' parts of the mean Hall coefficient for equal paths nearly cancel, so unequal scattering could change even its sign.", "In r²SCAN, PBEsol, LAK and r²SCAN with spin–orbit coupling the Hall tensor's terms change sharply with energy, which our row of energies may not resolve, so at 295 K it may be 10% off or more."]}, "run_times": ["r²SCAN relaxation of the crystal, with a search for lower electronic states, in our DFT code (12 atoms): 123 s on 32 vCPUs (AMD EPYC).", "r²SCAN Fermi sheets at 295 K, with their orbits in a magnetic field, in our DFT code, in which at least one calculation stopped for want of memory: 120 s on 16 vCPUs (AMD EPYC).", "r²SCAN Fermi sheets at 295 K, with their orbits in a magnetic field, in our DFT code (12 atoms): 89 s on 16 vCPUs (Intel Xeon).", "r²SCAN Fermi sheets at 0 K, with their orbits in a magnetic field, in our DFT code, 2 runs (12 atoms): 38 to 47 s each on 16 vCPUs (AMD EPYC, AMD EPYC 9R45).", "PBEsol Fermi sheets at 295 K, with their orbits in a magnetic field, in our DFT code, in which at least one calculation stopped for want of memory: 334 s on 16 vCPUs (Intel Xeon).", "PBEsol Fermi sheets at 295 K, with their orbits in a magnetic field, in our DFT code (12 atoms): 92 s on 16 vCPUs (Intel Xeon).", "LAK Fermi sheets at 295 K, with their orbits in a magnetic field, in our DFT code, in which at least one calculation stopped for want of memory: 105 s on 16 vCPUs (AMD EPYC).", "LAK Fermi sheets at 295 K, with their orbits in a magnetic field, in our DFT code (12 atoms): 149 s on 16 vCPUs (Intel Xeon).", "HSE06 Fermi sheets at 295 K, with their orbits in a magnetic field, in our DFT code, in which at least one calculation stopped for want of memory: 131 s on 16 vCPUs (Intel Xeon).", "HSE06 Fermi sheets at 295 K, with their orbits in a magnetic field, in our DFT code (12 atoms): 100 s on 16 vCPUs (Intel Xeon).", "r²SCAN with spin–orbit coupling Fermi sheets at 295 K, with their orbits in a magnetic field, in our DFT code, in which at least one calculation stopped for want of memory: 276 s on 16 vCPUs (AMD EPYC).", "r²SCAN with spin–orbit coupling Fermi sheets at 295 K, with their orbits in a magnetic field, in our DFT code (12 atoms): 124 s on 16 vCPUs (Intel Xeon).", "r²SCAN Fermi sheets at 295 K, for the sum over their triangles, in our DFT code (12 atoms): 351 s on 16 vCPUs (AMD EPYC).", "PBEsol Fermi sheets at 295 K, for the sum over their triangles, in our DFT code (12 atoms): 428 s on 16 vCPUs (Intel Xeon).", "LAK Fermi sheets at 295 K, for the sum over their triangles, in our DFT code (12 atoms): 378 s on 16 vCPUs (AMD EPYC).", "HSE06 Fermi sheets at 295 K, for the sum over their triangles, in our DFT code (12 atoms): 1,185 s on 16 vCPUs (Intel Xeon).", "r²SCAN with spin–orbit coupling Fermi sheets at 295 K, for the sum over their triangles, in our DFT code (12 atoms): 892 s on 16 vCPUs (AMD EPYC)."]}